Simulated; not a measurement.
{"formula": "TlIn2GaCl4", "space_group": "P2/m", "property": "band gap", "method": {"name": "HSE06, without phonons or spin–orbit coupling, but for the values that name the coupling", "program": "dft", "known_error": "In our tests on 31 oxides and halides of Zn, Cd, Ga, In, Ge, Sn or Sb, HSE06's gap was nearly always narrower than the measured one, by 0.55 eV on average."}, "notes": ["The change that spin–orbit coupling makes to the gap is from HSE06 made self-consistent with it.", "In our tests on five halides of Tl or Pb, HSE06's gap with the coupling was 0.4 to 1.0 eV narrower than the measured one.", "Coordinates of k are in the reciprocal axes of the conventional cell."], "values": {"band_gap_eV": 2.0, "gap_type": "direct", "valence_top_at": "zone-boundary point k = (0.5, 0.5, −0.5)", "conduction_bottom_at": "zone-boundary point k = (0.5, 0.5, −0.5)", "least_direct_gap_eV": 2.0, "band_gap_with_spin_orbit_eV": 1.93, "least_direct_gap_with_spin_orbit_eV": 1.93}, "structure": {"cell": {"a": 7.613, "b": 4.399, "c": 7.725, "beta": 109.21}, "sites": [["Tl", "1a", 0, 0, 0], ["In", "1f", 0, 0.5, 0.5], ["In", "1g", 0.5, 0, 0.5], ["Ga", "1e", 0.5, 0.5, 0], ["Cl", "2m", 0.2624, 0, 0.7607], ["Cl", "2n", 0.2582, 0.5, 0.2456]], "relaxed_in": "r²SCAN+rVV10", "starting_structure": "a calculated one from the Alexandria database"}, "ground_state": {"method": "r²SCAN+rVV10", "program": "dft", "energy_above_hull_meV_per_atom": 150, "band_gap_eV": 1.51, "band_gap_with_spin_orbit_eV": 1.44, "magnetic_order": "none"}, "run_times": {"this_property": ["HSE06 single point with band energies (8 atoms, 48 k-points, bands at 2 k-points): 15 s on 16 vCPUs (Intel Xeon).", "HSE06 single point (8 atoms, 16 k-points): 9 s on 16 vCPUs (Intel Xeon).", "HSE06+SOC single point (8 atoms, 16 k-points): 43 s on 16 vCPUs (Intel Xeon).", "Together these used 18 vCPU-minutes."]}}